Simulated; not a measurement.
{"formula": "Mn2Co21B6", "space_group": "Fm-3m", "property": "core-level shift in X-ray photoemission", "of": {"line": "Mn 2p", "reference": "ferromagnetic MnP, in space group 62"}, "method": {"name": "r²SCAN without spin–orbit coupling, with a core electron lifted to the Fermi level on one atom in a supercell of 116 atoms, and the valence electrons relaxed (ΔSCF). Our own script subtracts the reference crystal's result", "program": "VASP 6.6.1", "known_error": "Our only tests on magnets were ten lines of Fe, Co, Ni, NiO, Co₃Sn₂S₂, CuBi₂O₄ and VN (to which r²SCAN gives moments), of which divalent Cu's lay 1.5 eV below the measured one, and the others from 0.7 below to 0.4 above, while in ionic oxides without moments most lines were about 1 eV too high."}, "notes": ["A positive shift is a higher binding energy than the reference's. The initial-state part is from the level's depth in the ground state, and the screening part is positive where the hole is screened less well than in the reference. Satellites, vibrations and surfaces are left out.", "The level's depth is from the crystal's own cell, and the screening part from two runs of the supercell with the same settings, with the hole and without. There the hole's atom is a species of its own, and the others may have softer PAW files.", "The reference was calculated at its measured structure.", "The remaining notes are on the crystal's structure and ground state.", "r²SCAN puts the magnetic metals Cr, Fe and Co too low in energy beside many of their compounds, so one that has been made can seem unstable, most of all where that element is among its competing phases.", "r²SCAN can give a metal moments that are too large, or that the real one lacks, and can choose the wrong order."], "structure": {"cell": {"a": 10.414}, "sites": [["Mn", "8c", 0.25, 0.25, 0.25], ["Co", "4a", 0, 0, 0], ["Co", "32f", 0.3832, 0.3832, 0.3832], ["Co", "48h", 0, 0.1716, 0.1716], ["B", "24e", 0.2727, 0, 0]], "relaxed_in": "r²SCAN", "starting_structure": "a calculated one from the Materials Project"}, "values": {"binding_energy_from_the_fermi_level_eV": 638.31, "binding_energy_shift_eV": -0.39, "initial_state_part_eV": -1.13, "screening_part_eV": 0.74, "counted_from": "the Fermi level", "reference_counted_from": "the Fermi level"}, "ground_state": {"method": "r²SCAN", "program": "our DFT code", "energy_above_hull_meV_per_atom": 44, "magnetic_order": "ferromagnetic"}, "notes_on_the_results": {"notes": ["The spins were started in the crystal's ferromagnetic order. The calculated moment on Mn, if it is real, would split the line into a multiplet. That is left out, since the level is averaged over both spins, so a spectrum's tallest peak may lie elsewhere. The hole changes its atom's valence moment from 3.5 to 3.2 μB. A real line then has satellites, and this is the energy of its best screened part.", "In the reference, the hole changes its atom's moment from 1.9 to 0.3 μB, which is part of the screening there."]}, "run_times": {"this_property": ["VASP, r²SCAN ground state with its core levels, 2 runs (spin-polarised): 4.5 min (8 atoms, 896 k-points) and 34 min (29 atoms, 7×7×7 k-mesh) on 16 vCPUs (Intel Xeon).", "VASP, r²SCAN ΔSCF core-level binding energy from a ground state and a core-hole run, 2 runs (spin-polarised): 39 min (32 atoms, 4×4×4 k-mesh) and 47 min (116 atoms, 3×3×3 k-mesh) on 16 vCPUs.", "Together these used 33 vCPU-hours.", "Its runs, timed or not, include those on its reference."]}}